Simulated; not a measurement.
{"formula": "ZnO0.967S0.033", "space_group": "P6_3mc", "property": "random alloy", "of": {"alloy": "ZnO1-xSx", "x": 0.033}, "method": {"name": "r²SCAN on a special quasirandom cell of 120 atoms, at 0 K and without the entropy of mixing; the gap is HSE06's without spin–orbit coupling, self-consistent on one k-point, plus what a dense mesh adds in the end members, and with degenerate band edges averaged", "program": "The DFT code, and icet 4.0 for the arrangement", "known_error": "In our tests on 31 oxides and halides of Zn, Cd, Ga, In, Ge, Sn or Sb, HSE06's gap was nearly always narrower than the measured one, by 0.55 eV on average."}, "notes": ["The gap with spin–orbit coupling is HSE06's, less the 0.02 eV that the coupling takes from the end members' gaps in r²SCAN, in proportion.", "In our tests two codes' mixing energies differed by up to 1.3 meV per atom, which here would be 0.08 eV in the interaction parameter.", "The cell holds only 2 S atoms, so it is a rough stand-in for a random alloy, above all for the bowing.", "The distances are means over each shared site's 4 nearest atoms.", "The formation energy is relative to hcp Zn, O₂ molecules and orthorhombic S₈.", "Our list of phases has no other structure of this formula, so none was compared."], "values": {"band_gap_eV": 2.47, "band_gap_with_spin_orbit_eV": 2.45, "gap_type": "direct", "valence_top_at": "Γ", "conduction_bottom_at": "Γ", "bowing_at_this_x_eV": 2.79, "end_members_gaps_in_this_structure_eV": {"ZnO": 2.53, "ZnS": 3.44}, "mixing_energy_meV_per_atom": 11.3, "interaction_parameter_eV_per_shared_site": 0.7, "formation_energy_eV_per_atom": -1.603, "density_g_per_cm3": 5.66, "volume_Å3_per_atom": 12.01, "volume_above_vegards_law_percent": -0.1, "mean_nearest_neighbour_distances_Å": {"Zn–O": 1.98, "Zn–S": 2.25}}, "structure": {"cell": {"a": 3.252, "c": 5.245}, "sites": [["Zn", "2b", "1/3", "2/3", 0], [{"O": 0.967, "S": 0.033}, "2b", "1/3", "2/3", 0.3793]], "relaxed_in": "r²SCAN", "starting_structure": "one between the relaxed ZnO and ZnS, both begun in the structure of ZnO, which is a measured one from the Crystallography Open Database"}, "ground_state": {"method": "r²SCAN", "program": "dft", "energy_above_hull_meV_per_atom": 11}, "notes_on_the_results": {"notes": ["The structure is the supercell's average, in ZnO's symmetry, and the atoms lie up to 0.30 Å from its sites. A learned potential took the relaxation's first steps, and DFT finished it."]}, "run_times": {"this_property": ["r²SCAN single point, 6 runs (4 atoms): from 5 s (1,008 k-points) to 8 s (240 k-points) on 4 vCPUs, summing to 40 s.", "r²SCAN relaxation, 2 runs (4 atoms, 4 steps): 5 s (245 k-points) and 7 s (144 k-points) on 4 vCPUs.", "r²SCAN relaxation (120 atoms, 2×2×2 k-mesh, 4 steps): 1.9 min on 16 vCPUs (AMD EPYC).", "r²SCAN single point with band energies, 6 runs (4 atoms): from 4 s (245 k-points, bands at 3 k-points) to 8 s (144 k-points, bands at 88 k-points) on 4 vCPUs, summing to 33 s.", "r²SCAN single point with band energies (120 atoms, 1 k-point, bands at 1 k-point): 17 s on 16 vCPUs (AMD EPYC).", "The learned potential PET-MAD, first guess at the structure, which DFT may not use (4 atoms): 18 s on 4 vCPUs (AMD EPYC).", "The learned potential PET-MAD, relaxations of the shaken end members, with the choice of their supercell (120 atoms): 68 s on 4 vCPUs (AMD EPYC).", "HSE06 single point with band energies, 4 runs (4 atoms, bands at 1 k-point): from 8 s to 12 s (both of those: 30 k-points) on 16 vCPUs (AMD EPYC), summing to 40 s.", "icet and the learned potential PET-MAD, search for a special quasirandom structure, and its relaxation to start DFT from (120 atoms): 44 s on 4 vCPUs (AMD EPYC).", "r²SCAN+SOC single point with band energies, 2 runs (4 atoms, 30 k-points, bands at 1 k-point): 5 to 8 s each on 4 vCPUs (AMD EPYC).", "HSE06 single point with unfolded bands (120 atoms, 1 k-point, bands at 1 k-point): 21 min on 16 vCPUs (AMD EPYC).", "Together these used 6.5 vCPU-hours.", "Its runs, timed or not, include those on its pure end members."]}}